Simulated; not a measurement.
{"formula": "Zr5TiAu2", "space_group": "P-4m2", "property": "electric field gradients and quadrupole couplings", "method": {"name": "r²SCAN", "program": "dft", "known_error": "These runs use the DFT code's usual PAW data, as the ground state did."}, "notes": ["The gradients are for atoms at rest. Vzz is the tensor's principal value of largest size. A coupling is the size of eQVzz/h, for the isotope's tabulated quadrupole moment Q (Stone, IAEA, INDC(NDS)-0833, 2021). A site's number counts its element's sites in the structure's order.", "Spin–orbit coupling is left out, which can move the gradients at and beside Au. In our tests it moved some heavy elements' by next to nothing, and Bi's in Bi₂Se₃ by over half.", "The gradients are those of the magnetic state, whose order, uneven filling of the orbitals or slight distortion can give a site a gradient or an asymmetry that the structure's symmetry forbids. Where it makes a site's atoms differ, the largest is given. An NQR line leaves out the hyperfine field of that order, which would split it.", "The remaining notes are on the crystal's structure and ground state.", "r²SCAN can give a metal moments that are too large, or that the real one lacks, and can choose the wrong order."], "caution": "Some of these results are doubtful; see the notes after them.", "structure": {"cell": {"a": 5.448, "c": 5.453}, "sites": [["Zr", "1a", 0, 0, 0], ["Zr", "4k", 0.2481, 0.5, 0.2562], ["Ti", "1d", 0, 0, 0.5], ["Au", "2g", 0, 0.5, 0.7531]], "relaxed_in": "r²SCAN", "starting_structure": "a calculated one from the Open Quantum Materials Database"}, "values": {"sites": {"Zr1": {"Vzz_1e21_V_per_m2": 9.01, "asymmetry": 0.0, "isotope": "91Zr", "quadrupole_coupling_size_MHz": 38.3, "highest_NQR_line_MHz": 11.5}, "Zr2": {"Vzz_1e21_V_per_m2": 13.0, "asymmetry": 0.01, "isotope": "91Zr", "quadrupole_coupling_size_MHz": 55.4, "highest_NQR_line_MHz": 16.6}, "Ti": {"Vzz_1e21_V_per_m2": 0.79, "asymmetry": 0.0, "isotope": "49Ti", "quadrupole_coupling_size_MHz": 4.71, "highest_NQR_line_MHz": 1.01}, "Au": {"Vzz_1e21_V_per_m2": -1.61, "asymmetry": 0.2, "Vzz_axis": "along c", "isotope": "197Au", "quadrupole_coupling_size_MHz": 21.3, "highest_NQR_line_MHz": 10.7}}}, "ground_state": {"method": "r²SCAN", "program": "dft", "energy_above_hull_meV_per_atom": 19, "magnetic_order": "antiferromagnetic"}, "notes_on_the_results": {"notes": ["At Au, a coarser mesh of k-points changes the gradient by 10%.", "By Löwdin's projections in the DFT code, Au's d orbitals hold 9.45 electrons, and dxy + dx²−y² − (dxz + dyz)/2 − dz² is +0.01, with z along the axis of Vzz. These counts move charge from anions to cations, so they compare only between sites with like neighbours, and to about 0.03 electron. A positive imbalance makes Vzz more positive, but uneven p orbitals, which aren't counted, often outweigh it.", "The gradient at Au is less sure than the known error says. Those of linear gold(I) were 11 to 38% too small, and those of square-planar gold(III) up to 1.9 mm/s off, most of all where the measured one is near zero.", "At Zr1, Zr2 and Ti, a coarser mesh of k-points may change the gradient by up to a quarter, or by 0.04 × 10²¹ V/m² where it is small."]}, "run_times": {"this_property": ["r²SCAN single point with electric field gradients (16 atoms, 600 k-points, spin-polarised): 97 s on 16 vCPUs (AMD EPYC).", "r²SCAN single point with electric field gradients on a coarser k-mesh as a check (16 atoms, 7×7×7 k-mesh, spin-polarised): 3.4 min on 4 vCPUs (Intel Xeon).", "r²SCAN single point (16 atoms, 300 k-points, spin-polarised): 57 s on 16 vCPUs (AMD EPYC).", "Together these used 55 vCPU-minutes."]}}